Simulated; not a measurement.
{"formula": "YCr0.5P0.5O4", "space_group": "I4_122", "property": "random alloy", "of": {"alloy": "YCr1-xPxO4", "x": 0.5}, "method": {"name": "r²SCAN+U (U = 1 eV on Cr) on a special quasirandom cell of 96 atoms, at 0 K and without the entropy of mixing; the gap is HSE06's without spin–orbit coupling, from that cell's highest filled level to its lowest empty one", "program": "The DFT code, and icet 4.0 for the arrangement", "known_error": "In our tests on 44 magnetic insulators of 3d metals, HSE06 missed the measured gap, mostly an edge of absorption, by 0.7 eV on average, and was usually too wide."}, "notes": ["The gap is that of one small arrangement, whose outermost levels may lie on a few atoms, so it can differ in a larger cell.", "In our tests two codes' mixing energies differed by up to 1.3 meV per atom, which here would be 0.03 eV in the interaction parameter.", "HSE06 can hold up the moments of an open d shell, and open a false gap in a compound that is really a metal, or make a real gap far too wide.", "r²SCAN+U can choose the wrong magnetic order for an end member, or give one to a crystal that really has none.", "The distances are means over each shared site's 4 nearest atoms."], "values": {"band_gap_eV": 2.22, "mixing_energy_meV_per_atom": 3.9, "interaction_parameter_eV_per_shared_site": 0.094, "formation_energy_eV_per_atom": -3.092, "net_spin_moment_μB_per_atom": 0.08, "mean_sizes_of_spin_moments_in_atomic_spheres_μB": {"Cr": 0.78}, "density_g_per_cm3": 4.28, "volume_Å3_per_atom": 12.57, "volume_above_vegards_law_percent": 0.1, "mean_nearest_neighbour_distances_Å": {"Cr–O": 1.69, "P–O": 1.54}}, "structure": {"cell": {"a": 7.011, "c": 6.136}, "sites": [["Y", "4a", 0, 0, 0], [{"Cr": 0.5, "P": 0.5}, "4b", 0, 0, 0.5], ["O", "16g", 0.0026, 0.6786, 0.9167]], "relaxed_in": "r²SCAN+U", "starting_structure": "one between the relaxed YCrO4 and YPO4, both begun in the structure of YCrO4, which is a measured one from the Crystallography Open Database"}, "ground_state": {"method": "r²SCAN+U", "program": "dft", "energy_above_hull_meV_per_atom": 4}, "notes_on_the_results": {"notes": ["The cell's spins were started in the ferromagnetic order that was found for YCrO4, with its ions' orbitals filled as in the end members. No other start was tried, so a lower state may exist, and a real alloy's spins may be disordered. The mixing energy is taken from each end member's own lowest state, which for YPO4 has no moments.", "The structure is the supercell's average, in YCrO4's symmetry, and the atoms lie up to 0.13 Å from its sites. A learned potential took the relaxation's first steps, and DFT finished it.", "The formation energy is relative to hcp Y (ferromagnetic in r²SCAN, unlike the real metal; the moments lower that metal by about 40 meV per Y atom), Cr's fitted energy, black P (measured enthalpies usually start from red P or else from white P, which lies higher) and O₂'s fitted energy."]}, "run_times": {"this_property": ["r²SCAN+U single point, 16 runs: from 6 s (12 atoms, 32 k-points, spin-polarised, light settings) to 47 s (12 atoms, 256 k-points, spin-polarised) on 4 vCPUs, summing to 4.9 min.", "r²SCAN+U single point, 7 runs (spin-polarised, light settings): from 20 s (24 atoms, 64 k-points) to 39 s (48 atoms, 32 k-points) on 16 vCPUs (AMD EPYC), summing to 3.4 min.", "r²SCAN+U search for the lowest filling of the orbitals, 3 runs (12 atoms, 3×3×3 k-mesh, spin-polarised, light settings): 6 s to 2.7 min each on 4 vCPUs, summing to 3.6 min.", "r²SCAN+U relaxation, 4 runs (12 atoms, spin-polarised): from 14 s (5×5×5 k-mesh, 2 steps) to 50 s (5×5×5 k-mesh, 4 steps) on 4 vCPUs, summing to 1.8 min.", "r²SCAN+U relaxation, 2 runs (spin-polarised, 5 steps): 40 s (24 atoms, 128 k-points) and 71 s (48 atoms, 64 k-points) on 16 vCPUs.", "r²SCAN+U single point with band energies, 3 runs (12 atoms, 256 k-points, spin-polarised): from 33 s (bands at 10 k-points) to 53 s (bands at 40 k-points) on 4 vCPUs (Intel Xeon), summing to 2.2 min.", "The learned potential PET-MAD, first guess at the structure, which DFT may not use (12 atoms): 19 s on 4 vCPUs (Intel Xeon).", "r²SCAN single point, 3 runs (12 atoms): from 9 s (4×4×4 k-mesh, spin-polarised) to 15 s (256 k-points) on 4 vCPUs (Intel Xeon), summing to 33 s.", "r²SCAN relaxation, 2 runs (12 atoms): 6 s (45 k-points, 6 steps) and 9 s (4×4×4 k-mesh, 7 steps) on 4 vCPUs.", "r²SCAN single point with band energies, 3 runs (12 atoms, 256 k-points): from 7 s (bands at 10 k-points) to 17 s (bands at 61 k-points) on 4 vCPUs (AMD EPYC), summing to 32 s.", "The learned potential PET-OMat, relaxations of the shaken end members, with the choice of their supercell (96 atoms): 32 s on 4 vCPUs (AMD EPYC).", "icet and the learned potential PET-OMat, search for a special quasirandom structure, and its relaxation to start DFT from (96 atoms): 32 s on 4 vCPUs (AMD EPYC).", "r²SCAN+U relaxation (96 atoms, 3×3×3 k-mesh, spin-polarised, 5 steps): 25 min on 16 vCPUs (Intel Xeon).", "r²SCAN+U single point (96 atoms, 36 k-points, spin-polarised): 5.9 min on 16 vCPUs (Intel Xeon).", "r²SCAN+U single point with band energies, 2 runs (96 atoms, 36 k-points, spin-polarised): 11 min (bands at 47 k-points) and 18 min (bands at 127 k-points) on 16 vCPUs (Intel Xeon).", "HSE06 single point with band energies (96 atoms, 8 k-points, bands at 1 k-point, spin-polarised): 7.5 min on 32 vCPUs (Intel Xeon).", "Together these used 23 vCPU-hours.", "Its runs, timed or not, include those on its pure end members."]}}